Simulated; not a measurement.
{"material": "amorphous SiO₂/largely crystalline HfO₂ with an oxide layer of 75% P and 25% Ga", "family": "dipole layers between amorphous silica and largely crystalline hafnia", "design": {"dopant": "P", "codopant": "Ga", "share": 25}, "added_cations_1e14_per_cm2": {"Ga": 1.81, "P": 5.44}, "method": "Learned potentials made this structure. NEP89 quenched the two films, and PET-MAD relaxed them, and then, with every mass set to 25 u, melted the middle of the stack at 5000 K, held it at 3200 K for 4.5 ps, cooled it to 1400 K in 9 ps and then to 100 K, and relaxed it. r²SCAN at 500 eV (PAW, Γ point, dipole correction) then relaxed it for up to 12 steps, towards 0.12 eV/Å. Atoms tagged 0 stayed where the potentials put them, and those tagged 2 moved as one body. The undoped stacks' and crystalline oxides' values were calculated beforehand in the DFT code, with the same PAW files. A threshold shift is the vacuum step of a blank, which is the same stack with a layer of HfO₂, less this stack's. In trials with P alone, no chain of bonds joined the silica to the hafnia in 3 of 16 cells. The shift of such a cell is that of two separate faces with the oxide between them, and not of a bonded gate stack.", "check_against_measurements": "This method missed its check: for six elements, differences between mean shifts were 0.32 V off, where 0.25 was allowed and predicting no change gives 0.44. That supports a large change's direction, and not its size. The other quantities are unchecked. No measured shift was compared for Ga. No measured shift was compared for P.", "limits": "There is no silicon channel, gate metal or fixed charge, and the layer was put at the interface by hand. The potentials have no explicit long-range electrostatics. PET-MAD's energies favour large dipoles more than r²SCAN's do, so it probably exaggerates differences between layers. The slab's free faces can set its gap. The melt's height is fixed by an assumed volume for each oxide, which the added thickness mostly repeats.", "note": "This is one small glass. Its step scatters from glass to glass by 0.6 to 1.2 V, depending on the layer, so only the mean of many is a prediction. A state's shares are as the DFT code divides it among the atoms, and another division would give other shares.", "zero_of_the_shifts": "The blank only adds HfO₂ to HfO₂, which should shift nothing, yet its vacuum step lies 0.26 ± 0.05 V from that of the stack with no layer, for an unknown cause. So the zero of these shifts is unsure by about that much, and those from the blank were mostly more negative than the measured ones.", "threshold_shift_of_all_cells_V": {"mean": -0.287, "standard_error": 0.1, "cells": 124, "mean_from_the_stack_with_no_layer": -0.021}, "r2SCAN": {"vacuum_step_hafnia_less_silica_eV": -1.036, "slab_gap_eV": 4.107, "highest_filled_state_shares": {"Si": 0.0, "O": 0.95, "Hf": 0.05, "P": 0.0, "Ga": 0.0}, "lowest_empty_state_shares": {"Si": 0.0, "O": 0.39, "Hf": 0.6, "P": 0.01, "Ga": 0.0}, "threshold_shift_V": -0.658, "largest_force_left_eV_per_angstrom": 0.105, "dopants": {"Ga": {"effective_coordination_number": 3.84, "oxygen_bond_angstrom": 1.838, "share_of_its_oxygens_on_Si": 0.25, "share_of_its_oxygens_on_Hf": 0.5}, "P": {"effective_coordination_number": 3.92, "oxygen_bond_angstrom": 1.535, "share_of_its_oxygens_on_Si": 0.25, "share_of_its_oxygens_on_Hf": 0.62}}, "Si_O_Si_bridges": 43, "oxygens_on_one_Si": 10, "O_O_bonds": 0}, "structure_from_the_learned_potentials": {"cell_angstrom": [10.5, 10.5, 30.0], "elements": "Si O O O O O Si O O O O O Si Si O Si O O O Si O O O Si O Si Si Si O O Si Si O Si Si Si O O O Si Si O Si O O Si O O O O O Si O Si O O O O Si O Si O Si O O O O O O O O O O O O O O O Hf Hf O O O O O Hf Hf Hf Hf O O O O O O O Hf O Hf Hf O Hf O Hf Hf O O O O O Hf O O O O O O Hf O O O Hf O O Hf Hf O Hf O O Hf O Hf Hf O Hf O O O O O O Hf Hf P O O O O O P P O P P P O O Ga O O Ga O O O O O O O O", "tags": "11011111001111111000010010000111011000100000100000101010101000101110011111122212122121211121221121222221222111211212211212111112221221221112221111111111111111111111111111", "positions_angstrom": [[0.366, 2.231, 11.777], [2.309, 5.042, 13.311], [5.498, 1.942, 7.884], [5.644, 8.075, 12.167], [5.63, 3.576, 13.493], [3.737, 7.588, 10.251], [2.527, 6.741, 9.561], [2.04, 9.697, 14.26], [8.62, 5.064, 6.784], [3.021, 6.167, 8.09], [1.769, 1.677, 14.855], [6.608, 4.34, 11.052], [5.011, 8.477, 10.723], [5.47, 3.526, 11.848], [4.046, 4.165, 11.498], [9.376, 4.402, 13.01], [7.694, 6.681, 11.651], [2.45, 4.68, 5.881], [6.457, 4.384, 8.113], [3.416, 8.642, 6.345], [3.221, 0.674, 7.524], [8.232, 5.774, 9.324], [1.993, 8.897, 7.141], [6.089, 3.212, 7.061], [7.934, 4.285, 13.819], [8.752, 9.887, 7.406], [2.376, 6.126, 6.575], [6.188, 8.374, 7.896], [5.011, 3.895, 6.058], [3.585, 1.605, 9.972], [2.5, 4.548, 11.786], [4.222, 0.992, 11.345], [9.232, 0.253, 6.106], [7.886, 5.33, 10.816], [2.428, 5.694, 14.806], [0.744, 7.982, 7.667], [3.233, 3.182, 7.876], [9.786, 8.64, 7.578], [1.178, 7.605, 9.206], [7.53, 5.58, 7.9], [8.826, 3.444, 6.685], [0.48, 1.343, 7.724], [0.002, 1.269, 6.164], [3.533, 9.895, 5.314], [2.097, 5.632, 10.654], [3.462, 3.5, 6.277], [7.404, 2.807, 6.214], [4.726, 8.61, 7.278], [8.807, 0.345, 8.725], [3.287, 2.171, 5.37], [7.8, 7.815, 14.009], [3.953, 1.818, 8.425], [0.831, 0.831, 12.487], [2.821, 0.724, 5.917], [1.621, 3.217, 11.53], [9.991, 2.781, 5.757], [5.521, 1.936, 11.567], [9.069, 2.975, 8.227], [6.831, 7.242, 12.891], [6.768, 6.92, 7.478], [9.789, 1.638, 8.784], [0.836, 6.633, 6.737], [2.007, 0.67, 13.574], [7.237, 9.408, 7.232], [4.538, 9.985, 10.968], [10.215, 1.872, 10.336], [10.006, 2.908, 12.994], [3.229, 7.18, 5.664], [1.272, 0.677, 5.403], [9.17, 4.58, 11.408], [3.776, 5.168, 15.475], [6.103, 8.462, 9.516], [3.518, 3.918, 18.934], [8.908, 5.309, 21.009], [8.723, 1.933, 21.059], [10.068, 5.392, 24.636], [2.011, 5.397, 24.676], [7.579, 3.649, 22.868], [2.361, 2.039, 18.979], [0.863, 0.142, 24.256], [3.136, 7.181, 19.107], [10.105, 3.641, 22.679], [2.012, 8.891, 24.676], [9.249, 8.878, 21.126], [4.813, 5.403, 24.617], [9.84, 10.459, 20.043], [3.443, 8.896, 23.141], [10.205, 3.667, 20.459], [2.208, 5.419, 19.476], [1.073, 3.765, 18.896], [4.814, 1.903, 24.619], [2.657, 0.08, 19.468], [10.105, 7.143, 22.68], [4.854, 7.148, 22.659], [0.597, 1.666, 20.163], [8.437, 1.335, 18.827], [8.696, 5.399, 23.164], [3.703, 10.006, 16.873], [8.696, 1.899, 23.163], [0.863, 7.144, 24.258], [7.581, 7.151, 22.868], [6.104, 0.151, 24.251], [4.813, 8.9, 24.615], [4.635, 4.0, 16.797], [0.865, 3.643, 24.258], [2.325, 0.143, 22.858], [4.853, 3.646, 22.663], [3.684, 2.05, 20.949], [9.087, 4.207, 18.733], [3.671, 5.451, 20.977], [6.106, 3.65, 24.25], [6.616, 8.473, 20.688], [8.553, 7.099, 19.41], [7.253, 5.401, 24.68], [4.571, 1.562, 18.705], [2.328, 3.646, 22.861], [10.068, 8.899, 24.635], [10.366, 4.987, 17.199], [6.907, 3.169, 19.975], [2.015, 1.892, 24.675], [3.815, 8.877, 21.097], [6.106, 7.151, 24.248], [6.115, 5.526, 20.752], [0.932, 5.343, 20.99], [4.882, 7.272, 20.43], [7.435, 5.286, 19.249], [0.554, 6.356, 18.66], [3.444, 1.896, 23.144], [7.256, 1.902, 24.686], [7.577, 0.152, 22.869], [4.932, 3.832, 20.416], [7.253, 8.902, 24.681], [3.444, 5.398, 23.143], [4.538, 0.18, 20.41], [2.325, 7.146, 22.856], [8.695, 8.902, 23.162], [0.029, 8.286, 14.624], [1.243, 1.075, 17.355], [5.218, 2.334, 15.999], [4.852, 0.149, 22.662], [10.073, 1.893, 24.632], [10.104, 0.139, 22.676], [2.35, 8.928, 18.388], [10.204, 7.082, 20.554], [1.4, 2.182, 16.29], [1.293, 5.5, 15.919], [8.107, 9.429, 18.838], [2.663, 2.886, 16.864], [4.719, 7.674, 16.63], [0.586, 8.965, 19.447], [4.927, 9.008, 17.192], [1.474, 8.455, 15.029], [10.063, 5.667, 13.659], [7.426, 8.223, 19.395], [7.572, 1.782, 19.977], [6.489, 4.633, 14.231], [6.421, 7.223, 18.69], [0.185, 3.082, 16.228], [9.244, 6.936, 14.738], [9.036, 6.091, 16.349], [2.411, 7.337, 14.51], [5.059, 0.956, 17.045], [6.032, 5.96, 13.577], [6.123, 9.925, 16.855], [3.356, 1.006, 12.735], [1.553, 8.597, 16.541], [5.792, 4.599, 18.335], [4.728, 9.091, 18.806], [6.359, 4.646, 15.707], [6.51, 0.801, 20.429]]}, "structure_after_r2SCAN": {"cell_angstrom": [10.5, 10.5, 30.0], "elements": "Si O O O O O Si O O O O O Si Si O Si O O O Si O O O Si O Si Si Si O O Si Si O Si Si Si O O O Si Si O Si O O Si O O O O O Si O Si O O O O Si O Si O Si O O O O O O O O O O O O O O O Hf Hf O O O O O Hf Hf Hf Hf O O O O O O O Hf O Hf Hf O Hf O Hf Hf O O O O O Hf O O O O O O Hf O O O Hf O O Hf Hf O Hf O O Hf O Hf Hf O Hf O O O O O O Hf Hf P O O O O O P P O P P P O O Ga O O Ga O O O O O O O O", "tags": "11011111001111111000010010000111011000100000100000101010101000101110011111122212122121211121221121222221222111211212211212111112221221221112221111111111111111111111111111", "positions_angstrom": [[0.588, 2.216, 11.644], [2.553, 4.877, 13.179], [5.498, 1.942, 7.884], [5.764, 7.997, 12.111], [5.842, 3.622, 13.314], [3.762, 7.668, 10.225], [2.563, 6.789, 9.545], [2.379, 9.624, 13.923], [8.62, 5.064, 6.784], [3.021, 6.167, 8.09], [1.885, 1.562, 14.665], [6.847, 4.386, 10.949], [5.084, 8.473, 10.718], [5.685, 3.564, 11.679], [4.262, 4.185, 11.279], [9.644, 4.404, 12.876], [7.932, 6.729, 11.579], [2.45, 4.68, 5.881], [6.457, 4.384, 8.113], [3.416, 8.642, 6.345], [3.221, 0.674, 7.524], [8.352, 5.827, 9.24], [1.993, 8.897, 7.141], [6.089, 3.212, 7.061], [8.183, 4.214, 13.617], [8.752, 9.887, 7.406], [2.376, 6.126, 6.575], [6.188, 8.374, 7.896], [5.011, 3.895, 6.058], [3.656, 1.554, 9.964], [2.705, 4.496, 11.624], [4.432, 1.024, 11.286], [9.232, 0.253, 6.106], [8.121, 5.38, 10.745], [2.762, 5.656, 14.588], [0.744, 7.982, 7.667], [3.233, 3.182, 7.876], [9.786, 8.64, 7.578], [1.192, 7.617, 9.207], [7.53, 5.58, 7.9], [8.826, 3.444, 6.685], [0.48, 1.343, 7.724], [0.002, 1.269, 6.164], [3.533, 9.895, 5.314], [2.209, 5.657, 10.628], [3.462, 3.5, 6.277], [7.404, 2.807, 6.214], [4.726, 8.61, 7.278], [8.807, 0.345, 8.725], [3.287, 2.171, 5.37], [8.023, 7.918, 13.878], [3.953, 1.818, 8.425], [1.1, 0.799, 12.268], [2.821, 0.724, 5.917], [1.834, 3.18, 11.3], [9.991, 2.781, 5.757], [5.737, 1.979, 11.369], [9.069, 2.975, 8.227], [7.043, 7.281, 12.802], [6.768, 6.92, 7.478], [9.789, 1.638, 8.784], [0.836, 6.633, 6.737], [2.247, 0.642, 13.381], [7.237, 9.408, 7.232], [4.718, 9.998, 11.007], [10.268, 1.872, 10.303], [10.302, 2.929, 12.877], [3.229, 7.18, 5.664], [1.272, 0.677, 5.403], [9.428, 4.628, 11.281], [4.127, 5.167, 15.246], [6.158, 8.448, 9.506], [3.846, 3.948, 18.563], [9.302, 5.396, 20.614], [9.112, 1.998, 20.654], [10.476, 5.48, 24.232], [2.419, 5.486, 24.271], [7.988, 3.738, 22.463], [2.71, 2.084, 18.671], [1.271, 0.23, 23.852], [3.5, 7.244, 18.724], [10.514, 3.73, 22.275], [2.421, 8.979, 24.272], [9.618, 8.988, 20.706], [5.221, 5.492, 24.213], [10.245, 10.535, 19.615], [3.852, 8.985, 22.737], [10.576, 3.756, 20.106], [2.567, 5.489, 19.093], [1.418, 3.83, 18.561], [5.223, 1.991, 24.215], [3.078, 0.14, 19.085], [10.513, 7.232, 22.275], [5.262, 7.237, 22.255], [0.994, 1.728, 19.856], [8.844, 1.436, 18.412], [9.104, 5.488, 22.759], [4.043, 10.046, 16.462], [9.104, 1.988, 22.759], [1.272, 7.232, 23.854], [7.99, 7.24, 22.464], [6.512, 0.24, 23.847], [5.221, 8.989, 24.211], [4.919, 3.94, 16.546], [1.273, 3.731, 23.854], [2.733, 0.232, 22.454], [5.261, 3.735, 22.259], [4.098, 2.116, 20.544], [9.424, 4.242, 18.396], [4.063, 5.527, 20.564], [6.514, 3.739, 23.846], [6.988, 8.572, 20.243], [8.916, 7.179, 19.043], [7.661, 5.49, 24.276], [4.981, 1.626, 18.284], [2.736, 3.735, 22.457], [10.477, 8.988, 24.231], [10.66, 5.024, 16.903], [7.297, 3.232, 19.616], [2.423, 1.981, 24.271], [4.223, 8.955, 20.684], [6.514, 7.239, 23.844], [6.523, 5.613, 20.385], [1.328, 5.45, 20.624], [5.267, 7.34, 20.029], [7.798, 5.37, 18.862], [0.886, 6.411, 18.312], [3.853, 1.984, 22.74], [7.664, 1.991, 24.281], [7.986, 0.241, 22.465], [5.318, 3.916, 20.019], [7.661, 8.991, 24.277], [3.852, 5.487, 22.739], [4.966, 0.25, 20.001], [2.733, 7.235, 22.452], [9.104, 8.99, 22.758], [0.336, 8.285, 14.327], [1.428, 1.081, 17.156], [5.462, 2.343, 15.593], [5.26, 0.238, 22.258], [10.481, 1.982, 24.228], [10.512, 0.228, 22.272], [2.756, 8.991, 18.014], [10.587, 7.187, 20.153], [1.601, 2.156, 16.068], [1.663, 5.515, 15.732], [8.491, 9.483, 18.374], [2.918, 2.824, 16.554], [5.037, 7.703, 16.201], [0.991, 9.032, 19.073], [5.273, 9.034, 16.752], [1.79, 8.409, 14.708], [10.291, 5.669, 13.562], [7.803, 8.296, 18.959], [7.974, 1.859, 19.564], [6.77, 4.605, 14.072], [6.802, 7.287, 18.256], [0.435, 3.108, 15.971], [9.479, 7.021, 14.55], [9.29, 6.159, 16.153], [2.695, 7.27, 14.175], [5.416, 0.96, 16.631], [6.34, 5.966, 13.502], [6.468, 9.931, 16.376], [3.62, 1.134, 12.689], [1.906, 8.564, 16.21], [6.093, 4.637, 18.059], [5.11, 9.137, 18.369], [6.694, 4.576, 15.551], [6.938, 0.847, 19.998]]}, "run_times": ["melt and quench of 2 cells with the learned potential PET-MAD, 64 runs (170 atoms): 2,056 to 5,456 s each on 4 vCPUs (AMD EPYC, Intel Xeon).", "r²SCAN relaxation, 127 runs (170 atoms): 117 to 1,226 s each on 16 vCPUs (AMD EPYC, Intel Xeon).", "HSE06 single point, 4 runs (170 atoms): 515 to 1,251 s each on 16 vCPUs (AMD EPYC, Intel Xeon)."]}